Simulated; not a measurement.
{"formula": "Mn(SO4)2", "space_group": "C2/m", "property": "lattice thermal conductivity", "of": {"temperature_K": 600}, "method": {"name": "the phonons' Boltzmann equation with three-phonon, four-phonon and isotope scattering but none by spins, and wave-like tunnelling between branches, on forces from r²SCAN+U+rVV10", "program": "The DFT code, phono3py 4.13 and FourPhonon 1.3, with our own scripts for the force constants", "known_error": "Our test against measurement left out runs that failed such a check."}, "notes": ["The crystal is taken as perfectly ordered, and any mixing of its elements on one kind of site, as in a solid solution, would usually lower the conductivity, and greatly if their masses differ widely.", "The forces are those of the antiferromagnetic state that was calculated, at 0 K. Heat that the spins carry is left out, and so is their scattering of phonons. That scattering would lower the lattice's part, above all where the spins are disordered. In our test at 300 K, MnF₂, MnO and MnTe, and NiO and Fe₂O₃ with a U, came out at 0.7 to 1.4 times their measured conductivities, but Cr₂O₃ at 3.4 times.", "An element's sites are numbered in the order in which the structure lists them.", "Wavevectors q are in the reciprocal axes of the conventional cell.", "The remaining notes are on the crystal's structure and ground state.", "In our tests on oxides, the gap in r²SCAN with a U missed measured ones by 0.5 eV on average, and was about as often too wide as too narrow.", "r²SCAN+U+rVV10 can choose the wrong magnetic order, or give one to a crystal that really has none."], "caution": "Some of these results are doubtful; see the notes after them.", "structure": {"cell": {"a": 9.196, "b": 6.656, "c": 4.486, "beta": 98.91}, "sites": [["Mn", "2a", 0, 0, 0], ["S", "4i", 0.1954, 0, 0.6547], ["O", "4i", 0.1641, 0, 0.3171], ["O", "4i", 0.3498, 0, 0.7463], ["O", "8j", 0.1126, 0.1724, 0.777]], "relaxed_in": "r²SCAN+U+rVV10 (U = 1.7 eV on Mn)", "starting_structure": "a calculated one from the Alexandria database"}, "values": {"conductivity_W_per_m_K": null}, "ground_state": {"method": "r²SCAN+U+rVV10", "program": "dft", "energy_above_hull_meV_per_atom": 63, "magnetic_order": "antiferromagnetic"}, "notes_on_the_results": {"notes": ["The conductivity isn't settled, since much of the heat would pass by tunnelling between modes, which this method overestimates in a crystal of weakly bound layers, chains or molecules.", "The solution itself came to 1.89 W/(m K), as a mean over directions. That and the figures below may be far off, and count as no values. The force constants were fitted to the forces in 64 randomly displaced supercells, with Born charges found by perturbation theory with PBEsol+U, on the crystal as relaxed in that, with a U of 3.9 eV on Mn.", "By direction, the solution came to 0.95 W/(m K) along a, 0.46 along b and 4.37 along c, and its principal values are 0.46, 0.84 and 4.37. The lowest lies along b. The lowest isn't settled, since much of it is tunnelling between modes, which this method overestimates across weakly bound layers or chains. The middle principal value, 0.84, may be too high, since 51% of it is tunnelling between modes, which this method overestimates across weakly bound chains or molecules.", "The heat capacity is 2.85 MJ/(m³ K). In displacements as large as classical thermal motion's, the cubic forces are 19% of the harmonic ones. The strongest bonds set that figure, which says little of a loosely held atom. Over all the modes, most of which carry little heat, the phonons' widths are on average 7.2% of their frequencies, and would be 2.4% without four-phonon scattering. Four-phonon collisions make 40% of the scattering of those that carry the heat.", "Half of the heat is carried by phonons below 106 cm⁻¹, and nine tenths below 574, in a spectrum that reaches 1372 and whose widest gap runs from 1142 to 1334. Half is carried by free paths of over 3.6 nm, in modes that hold 2.9% of the heat capacity. Half is carried by phonons that are faster than 3.1 km/s, and half by those that live longer than 0.93 ps. These medians follow whichever modes still carry the heat, so more scattering can raise them.", "By frequency, in steps of 100 cm⁻¹ from zero, the shares of the heat are 49, 26, 4, 6, 3, 2 and 4%, with 5% above 700. By branch, counted from the lowest at each wavevector, the first 6 carry 12, 12, 24, 8, 9 and 9%, and the other 27 together 26%.", "These are the 8 modes with the largest shares of the heat on this mesh of 770 wavevectors, each with its number of equivalent wavevectors, its frequency, speed and lifetime, and their joint share: branch 3 at q = (1/5, 0, −1/11), ×2, 52 cm⁻¹, 7.0 km/s, 6.5 ps, 3.0%; branch 3 at q = (1/5, 1/7, −1/11), ×4, 54 cm⁻¹, 6.7 km/s, 3.8 ps, 2.7%; branch 3 at q = (0, 1/7, 1/11), ×4, 54 cm⁻¹, 7.2 km/s, 2.6 ps, 2.3%; branch 3 at q = (0, 0, 1/11), ×2, 52 cm⁻¹, 7.5 km/s, 3.7 ps, 1.9%; branch 3 at q = (0, 2/7, 1/11), ×4, 59 cm⁻¹, 6.4 km/s, 2.4 ps, 1.3%; branch 3 at q = (2/5, 1/7, −1/11), ×4, 61 cm⁻¹, 5.7 km/s, 3.0 ps, 1.3%; branch 3 at q = (1/5, 0, 0), ×2, 18 cm⁻¹, 2.6 km/s, 13 ps, 0.9%; branch 3 at q = (2/5, 0, −1/11), ×2, 59 cm⁻¹, 6.0 km/s, 3.6 ps, 0.9%. The modes nearest Γ also stand for the longer waves that the mesh misses, so their shares, and those of the lowest frequencies, depend on the mesh. The four-phonon rates are sampled at random, so the lifetime and share of a mode that is scattered mostly that way can be far off.", "It would be 112% higher without four-phonon scattering, the same with one isotope of each element, and 3% lower by relaxation times, which treat every collision as resisting the flow. The rise without four-phonon scattering is more than those collisions' share suggests, partly since it rests on modes with little other scattering, which are sampled coarsely. Tunnelling between modes gives 20% of it, or 0.39 W/(m K), which is left out of the shares of the heat above. Our own correction for the longest sound waves, which phono3py's mesh samples poorly, gives 6% of the conductivity. In grains of 100 nm, whose walls scatter every phonon, it is 1.78 W/(m K), or 94% as much. That includes 0.39 W/(m K) of tunnelling, which was calculated again with the walls' scattering added to the modes' widths. Of the heat in those grains, tunnelling aside, half is carried below 108 cm⁻¹ and nine tenths below 589, and the lowest three branches carry 45%. Tunnelling isn't calculated again for the mean values without four-phonon scattering and with one isotope of each element, but is held at 0.39 W/(m K).", "By the fitted force constants, the lowest optical mode at Γ is 82 cm⁻¹, moving the atoms mostly along b, with 74% of its kinetic energy on O (46% on O2 and 21% on O3) and 26% on S; and the lowest mode of the waves that double the cell, at q = (1/2, 1/2, 0), is 24 cm⁻¹, with 51% of its kinetic energy on O (26% on O3 and 13% on O1), 26% on S and 23% on Mn. Under 40 cm⁻¹ the fit can be off by tens of cm⁻¹, and can hide a weak instability. A mode can be low because its atoms are heavy, so these shares needn't show which atom is held most loosely.", "At 600 K its phonons are strongly damped. Heat then also shifts their frequencies, which is left out, and can change the value by a third or more. The widths and the four-phonon share may be too high, and the conductivity too low, since the crystal has stiff bonds, with phonons up to 1372 cm⁻¹, and where such bonds swing, as in a molecular ion, this method can overstate four-phonon scattering.", "Its harmonic spectrum, by frozen waves, leaves it unsettled whether any mode is imaginary.", "The remaining notes are on the crystal's structure and ground state.", "The crystal's relaxation moved far from the starting structure."]}, "run_times": {"this_property": ["Drawing of randomly displaced supercells: 3 s on 4 vCPUs (AMD EPYC).", "r²SCAN+U+rVV10 single point, 68 runs (spin-polarised): from 15 s (66 atoms, 2×2×2 k-mesh) to 70 s (110 atoms, 12 k-points) on 16 vCPUs (AMD EPYC), summing to 36 min.", "PBEsol+U single point (22 atoms, 32 k-points, spin-polarised): 12 s on 4 vCPUs (AMD EPYC).", "PBEsol+U relaxation, 3 runs (22 atoms, spin-polarised): from 10 s (30 k-points, 2 steps) to 28 s (32 k-points, 20 steps) on 16 vCPUs (AMD EPYC), summing to 52 s.", "PBEsol+U single point with band energies, 2 runs (22 atoms, 108 k-points, spin-polarised): 12 s (bands at 10 k-points) and 21 s (bands at 74 k-points) on 16 vCPUs (AMD EPYC).", "PBEsol+U DFPT permittivity and Born charges with their ground state (22 atoms, 50 k-points, further k-points of its own for the field's response, spin-polarised): 32 s on 16 vCPUs (AMD EPYC).", "phono3py and FourPhonon, phonon Boltzmann transport with three-phonon scattering and randomly sampled four-phonon processes, after a fit of force constants to given forces (11 atoms, 770 three-phonon q-points): 5.6 min on 16 vCPUs (Intel Xeon).", "Together these used 12 vCPU-hours."]}}